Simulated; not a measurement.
{"material": "Re₂P on ZnO(000-1)", "family": "contacts to zinc oxide and gallium oxide", "design": {"semiconductor": "ZnO", "face": "(000-1)", "contact": "Re2P"}, "name": "Re₂P on ZnO(000-1)", "semiconductor": "ZnO", "semiconductor_face": "(000-1)", "contact": "Re2P", "contact_structure": "relaxed from COD 9009204", "contact_space_group": "Pnma", "spin": "none, so any magnetic order is left out", "terminating_element": null, "segregated_element": null, "method": "Periodic cells of alternating semiconductor and contact, each with two interfaces and its own orientation of the contact, which takes the strain. The learned potential PET-MAD chose each cell's endings and arrangement. Our DFT code then relaxed all but the semiconductor's middle in r²SCAN (PAW, 480 eV). A barrier joins r²SCAN's Fermi level to the bulk's HSE06 band edges through the electrostatic potential in that middle, with spin–orbit coupling in the valence edge. It is the named face's, and the interface energy is the mean of that face's and the opposite one's. The interface energy is against the bulk semiconductor and the strained contact, whose strain energy is the learned potential's, at the chemical potentials given, which are in the middle of any range that is left free, and against the pure element for any added atoms. That with no reservoir has each cell at the potentials that favour it least, of those that the two crystals allow. A relaxation has settled once its forces are under 0.12 eV/Å and the next step promises under 0.03 eV, or once they are under 0.35 eV/Å and two steps have gained under 0.03 eV.", "check_against_measurements": {"summary": "This method failed its comparison with measurements on such contacts. Against published electron barriers of 28 contacts on ZnO and β-Ga₂O₃, it was 0.57 eV off (root mean square), and 0.28 eV too low on average. The difference between two contacts was 0.75 eV off, which is worse than the 0.25 eV of predicting none, as it makes barriers vary with the metal far more than measured ones do. Compounds and interface energies are unchecked. That comparison came before the search was made to favour stoichiometric faces, and a rerun of most of its cases was still worse than predicting none. The calculated gaps of ZnO and β-Ga₂O₃ are only 2.50 and 4.19 eV, against a measured 3.35 (as quoted in Allen's thesis, University of Canterbury, 2008) and 4.88 (as quoted by Mock et al., Physical Review B 96, 245205, 2017), so hole barriers are probably too low. So these values are this method's, and aren't known to be a real contact's.", "properties": {}}, "notes": ["on this polar face the barrier is rough, as the potential's slope in the semiconductor's middle is followed in a straight line to the face", "every interface is clean and at 0 K; the search lets the outer 3 to 4 Å of each crystal mix, which for a reactive metal can take up most or all of the contact, as that may be only 11 Å thick", "the search is short and can miss the lowest arrangement, and the barriers have no image lowering or band bending", "the k-mesh is shifted to leave out the zone's centre, so states at a band's very edge aren't sampled; a negative barrier means that the Fermi level lies in the band, and its size is rough", "VASP supplied the band edges' small steps from the k-mesh to the true extrema, and the spin–orbit shift", "in choosing the cells, any more or less O than a stoichiometric face has was priced at whichever end of the semiconductor's range of chemical potentials favours it least", "the search could add or remove outer atoms, so the element that meets the contact needn't be the one that usually ends this face"], "caution": "Some of these results are doubtful; see the notes after them.", "electron_barrier_eV": -0.08, "hole_barrier_eV": 2.58, "hse06_band_gap_eV": 2.5, "interface_energy_J_per_m2": 1.69, "interface_energy_with_no_reservoir_J_per_m2": 1.98, "values_are": "means over the cells", "cells_without_a_result": 0, "barrier_standard_error_eV": 0.29, "barrier_standard_error_is": "from these cells' scatter", "chemical_potentials_against_the_elements_eV": {"Zn": -1.64, "O": -1.64, "Re": -0.23, "P": -0.46}, "cells": [{"contact_face": "(101)", "contact_strains_percent": [-1.2, -4.8], "area_angstrom2": 63.6, "formula": "O63P30Re48Zn63", "electron_barrier_eV": 0.21, "hole_barrier_eV": 2.29, "interface_energy_J_per_m2": 1.63, "rough_electron_barrier_at_the_opposite_face_eV": -0.36, "k_mesh": [6, 2, 1], "largest_force_eV_per_angstrom": 0.048, "relaxation_settled": true, "thickest_mixed_layer_angstrom": 0.0, "contact_atoms": 78, "contact_atoms_over_3.6_angstrom_from_the_semiconductors": 60, "structure_from_the_learned_potential": {"lattice_angstrom": [[4.858, 2.805, 0.0], [-8.097, 8.415, 0.0], [4.069, -3.916, 40.419]], "species": ["Re", "Re", "Re", "Re", "Re", "Re", "Re", "Re", "Re", "Re", "P", "P", "Re", "Re", "P", "P", "P", "P", "P", "P", "Zn", "Zn", "Zn", "Zn", "Zn", "O", "Zn", "O", "Zn", "O", "O", "O", "O", "O", "Zn", "Zn", "Zn", "Zn", "Zn", "Zn", "Zn", "O", "O", "O", "O", "O", "O", "O", "Zn", "Zn", "Zn", "Zn", "Zn", "Zn", "Zn", "O", "O", "O", "O", "O", "O", "O", "Zn", "Zn", "Zn", "Zn", "Zn", "Zn", "Zn", "O", "O", "O", "O", "O", "O", "O", "Zn", "Zn", "Zn", "Zn", "Zn", "Zn", "Zn", "O", "O", "O", "O", "O", "O", "O", "Zn", "Zn", "Zn", "Zn", "Zn", "Zn", "Zn", "O", "O", "O", "O", "O", "O", "O", "Zn", "Zn", "Zn", "Zn", "Zn", "Zn", "Zn", "O", "O", "O", "O", "O", "O", "O", "Zn", "Zn", "Zn", "Zn", "Zn", "Zn", "Zn", "O", "O", "O", "O", "O", "O", "O", "O", "Zn", "Zn", "Zn", "Zn", "Zn", "Zn", "Zn", "O", "O", "O", "O", "O", "O", "P", "P", "P", "P", "Re", "Re", "P", "P", "Re", "Re", "Re", "Re", "Re", "Re", "Re", "Re", "Re", "Re", "Re", "Re", "P", "P", "Re", "Re", "P", "P", "P", "P", "Re", "Re", "P", "P", "Re", "Re", "Re", "Re", "Re", "Re", "Re", "Re", "Re", "Re", "Re", "Re", "P", "P", "Re", "Re", "P", "P", "P", "P", "Re", "Re", "P", "P", "Re", "Re"], "cartesian_positions_angstrom": [[1.411, 3.616, -16.331], [-1.021, 2.217, -16.28], [-6.668, 9.208, -16.082], [-4.248, 10.604, -16.08], [-3.156, 5.92, -15.568], [-0.748, 7.368, -15.539], [-0.824, 4.704, -15.074], [1.59, 6.103, -15.054], [-3.007, 8.414, -14.709], [-5.384, 7.042, -14.712], [-2.67, 10.691, -14.33], [2.544, 1.649, -14.165], [2.848, 3.968, -14.063], [0.382, 2.545, -14.055], [-1.942, 6.529, -13.558], [-4.263, 5.205, -13.516], [0.764, 4.721, -13.19], [-1.671, 3.34, -13.158], [-4.656, 8.51, -12.988], [-0.116, 0.633, -12.701], [0.032, 5.546, -10.972], [-1.678, 2.879, -10.771], [-3.286, 5.591, -11.002], [-4.831, 8.463, -10.685], [0.022, 0.035, -10.496], [-1.624, 6.463, -10.278], [1.608, 2.826, -10.522], [-3.326, 3.787, -10.193], [-1.595, 8.374, -10.496], [-4.828, 6.549, -10.172], [-0.034, 3.738, -10.098], [-3.186, 9.363, -10.025], [3.194, 3.828, -10.04], [-6.407, 9.388, -9.978], [-3.266, 3.759, -8.197], [-1.61, 6.494, -8.214], [-0.026, 3.762, -8.098], [-4.821, 6.54, -8.137], [-3.228, 9.347, -8.012], [3.219, 3.79, -8.035], [-6.454, 9.362, -7.983], [-1.583, 8.375, -7.577], [1.598, 2.835, -7.49], [-3.216, 5.613, -7.548], [4.844, 2.82, -7.498], [0.001, 5.631, -7.538], [-1.654, 2.857, -7.509], [-4.841, 8.386, -7.487], [-4.848, 8.397, -5.481], [-3.231, 5.606, -5.545], [-1.603, 8.394, -5.553], [-1.635, 2.83, -5.512], [-0.004, 5.624, -5.538], [-0.003, 0.004, -5.486], [1.609, 2.824, -5.488], [1.628, 0.941, -4.923], [-4.856, 6.527, -4.926], [-3.218, 9.343, -4.932], [-3.254, 3.75, -4.918], [-1.625, 6.543, -4.926], [3.24, 3.758, -4.921], [-0.011, 3.758, -4.92], [1.619, 0.935, -2.929], [-4.858, 6.545, -2.929], [-3.239, 9.35, -2.929], [-3.239, 3.74, -2.929], [-1.619, 6.545, -2.929], [3.239, 3.74, -2.929], [0.0, 3.74, -2.929], [-4.858, 8.415, -2.296], [-3.239, 5.61, -2.296], [-1.619, 8.415, -2.296], [-1.619, 2.805, -2.296], [0.0, 5.61, -2.296], [0.0, 0.0, -2.296], [1.619, 2.805, -2.296], [-4.858, 8.415, -0.316], [-3.239, 5.61, -0.316], [-1.619, 8.415, -0.316], [-1.619, 2.805, -0.316], [0.0, 5.61, -0.316], [0.0, 0.0, -0.316], [1.619, 2.805, -0.316], [1.619, 0.935, 0.316], [-4.858, 6.545, 0.316], [-3.239, 9.35, 0.316], [-3.239, 3.74, 0.316], [-1.619, 6.545, 0.316], [3.239, 3.74, 0.316], [0.0, 3.74, 0.316], [1.619, 0.935, 2.296], [-4.858, 6.545, 2.296], [-3.239, 9.35, 2.296], [-3.239, 3.74, 2.296], [-1.619, 6.545, 2.296], [3.239, 3.74, 2.296], [0.0, 3.74, 2.296], [-4.858, 8.415, 2.929], [-3.239, 5.61, 2.929], [-1.619, 8.415, 2.929], [-1.619, 2.805, 2.929], [0.0, 5.61, 2.929], [0.0, 0.0, 2.929], [1.619, 2.805, 2.929], [-4.885, 8.421, 4.927], [-3.258, 5.614, 4.889], [-1.61, 8.418, 4.875], [-1.616, 2.788, 4.881], [-0.0, 5.587, 4.893], [0.026, 0.022, 4.921], [1.625, 2.773, 4.924], [1.621, 0.939, 5.643], [-4.866, 6.532, 5.55], [-3.225, 9.347, 5.482], [-3.233, 3.731, 5.514], [-1.621, 6.542, 5.494], [3.238, 3.748, 5.555], [-0.014, 3.725, 5.553], [-1.658, 6.588, 7.428], [-3.217, 3.757, 7.447], [-3.183, 9.299, 7.433], [-0.035, 3.721, 7.505], [3.241, 3.728, 7.516], [-4.887, 6.516, 7.528], [-6.446, 9.33, 7.704], [-4.735, 8.362, 8.08], [-0.013, 5.63, 8.035], [-3.31, 11.132, 8.113], [-3.207, 5.599, 8.108], [1.591, 2.914, 8.158], [-1.61, 8.366, 8.257], [-1.661, 2.813, 8.305], [-6.433, 9.271, 9.948], [-0.04, 5.936, 9.889], [-3.038, 10.896, 10.051], [-3.298, 5.919, 10.04], [-4.725, 8.465, 10.119], [1.646, 2.711, 10.116], [-1.945, 2.983, 10.158], [-1.569, 8.377, 10.286], [-4.927, 6.668, 10.662], [-3.55, 4.18, 10.822], [1.022, 4.417, 10.867], [-1.591, 6.393, 10.902], [-3.172, 9.232, 11.097], [3.463, 3.235, 11.057], [-1.476, 3.438, 12.327], [0.837, 4.829, 12.414], [1.144, 1.613, 12.572], [3.584, 2.981, 12.62], [-3.63, 4.294, 12.966], [-1.278, 5.765, 12.968], [-3.519, 6.848, 13.206], [-1.047, 8.237, 13.221], [-3.322, 9.357, 13.39], [-5.751, 7.944, 13.648], [2.545, 4.809, 14.049], [0.096, 3.392, 14.094], [0.072, 0.682, 14.468], [2.478, 2.067, 14.479], [-2.135, 7.276, 15.099], [-4.562, 5.891, 15.087], [0.28, 5.9, 15.228], [-2.148, 4.494, 15.229], [-2.025, 9.856, 15.856], [-4.416, 8.475, 15.86], [3.858, 2.516, 16.328], [1.432, 1.098, 16.335], [-0.912, 2.344, 16.517], [1.527, 3.752, 16.518], [-0.444, 7.15, 17.131], [-2.866, 5.747, 17.139], [-2.965, 3.107, 17.22], [-0.525, 4.492, 17.239], [-2.496, 7.904, 17.92], [-4.928, 6.508, 17.892], [-7.232, 7.687, 18.172], [-4.797, 9.096, 18.172], [3.458, 3.205, 18.513], [1.03, 1.803, 18.511], [-3.684, 4.357, 19.116], [-1.253, 5.759, 19.113], [-1.273, 2.985, 19.336], [1.154, 4.387, 19.334], [-3.466, 9.586, 20.014], [-5.896, 8.184, 20.005], [-1.047, 8.213, 20.239], [-3.485, 6.804, 20.24], [-0.092, 0.943, 20.842], [2.336, 2.345, 20.845], [2.502, 4.856, 21.156], [0.074, 3.456, 21.166], [-2.246, 4.675, 21.458], [0.178, 6.074, 21.459], [-1.787, 9.474, 22.103], [-4.212, 8.076, 22.102], [-4.28, 5.385, 22.311], [-1.873, 6.827, 22.22], [-3.837, 10.226, 22.842], [-6.262, 8.813, 22.834], [-0.505, 1.639, 23.026], [1.946, 3.046, 23.033], [2.125, 5.514, 23.418], [-0.3, 4.107, 23.462]]}, "structure_relaxed_in_r2scan": {"lattice_angstrom": [[4.858, 2.805, 0.0], [-8.097, 8.415, 0.0], [4.114, -3.994, 40.445]], "species": ["Re", "Re", "Re", "Re", "Re", "Re", "Re", "Re", "Re", "Re", "P", "P", "Re", "Re", "P", "P", "P", "P", "P", "P", "Zn", "Zn", "Zn", "Zn", "Zn", "O", "Zn", "O", "Zn", "O", "O", "O", "O", "O", "Zn", "Zn", "Zn", "Zn", "Zn", "Zn", "Zn", "O", "O", "O", "O", "O", "O", "O", "Zn", "Zn", "Zn", "Zn", "Zn", "Zn", "Zn", "O", "O", "O", "O", "O", "O", "O", "Zn", "Zn", "Zn", "Zn", "Zn", "Zn", "Zn", "O", "O", "O", "O", "O", "O", "O", "Zn", "Zn", "Zn", "Zn", "Zn", "Zn", "Zn", "O", "O", "O", "O", "O", "O", "O", "Zn", "Zn", "Zn", "Zn", "Zn", "Zn", "Zn", "O", "O", "O", "O", "O", "O", "O", "Zn", "Zn", "Zn", "Zn", "Zn", "Zn", "Zn", "O", "O", "O", "O", "O", "O", "O", "Zn", "Zn", "Zn", "Zn", "Zn", "Zn", "Zn", "O", "O", "O", "O", "O", "O", "O", "O", "Zn", "Zn", "Zn", "Zn", "Zn", "Zn", "Zn", "O", "O", "O", "O", "O", "O", "P", "P", "P", "P", "Re", "Re", "P", "P", "Re", "Re", "Re", "Re", "Re", "Re", "Re", "Re", "Re", "Re", "Re", "Re", "P", "P", "Re", "Re", "P", "P", "P", "P", "Re", "Re", "P", "P", "Re", "Re", "Re", "Re", "Re", "Re", "Re", "Re", "Re", "Re", "Re", "Re", "P", "P", "Re", "Re", "P", "P", "P", "P", "Re", "Re", "P", "P", "Re", "Re"], "cartesian_positions_angstrom": [[1.432, 3.593, -16.395], [-1.016, 2.218, -16.291], [-6.668, 9.204, -16.109], [-4.238, 10.604, -16.106], [-3.165, 5.938, -15.605], [-0.763, 7.391, -15.584], [-0.811, 4.702, -15.139], [1.59, 6.094, -15.1], [-3.016, 8.44, -14.756], [-5.401, 7.059, -14.758], [-2.679, 10.716, -14.32], [2.564, 1.625, -14.189], [2.849, 3.957, -14.1], [0.402, 2.55, -14.087], [-1.896, 6.479, -13.607], [-4.249, 5.141, -13.583], [0.773, 4.716, -13.188], [-1.665, 3.328, -13.176], [-4.639, 8.474, -13.006], [-0.137, 0.678, -12.698], [0.038, 5.537, -11.014], [-1.686, 2.872, -10.802], [-3.266, 5.571, -11.045], [-4.843, 8.459, -10.709], [0.011, 0.027, -10.525], [-1.62, 6.46, -10.276], [1.592, 2.822, -10.624], [-3.335, 3.785, -10.185], [-1.592, 8.371, -10.47], [-4.815, 6.538, -10.181], [-0.039, 3.727, -10.109], [-3.191, 9.354, -10.025], [3.171, 3.816, -10.054], [-6.414, 9.391, -9.994], [-3.27, 3.752, -8.213], [-1.608, 6.474, -8.238], [-0.022, 3.751, -8.133], [-4.811, 6.536, -8.16], [-3.233, 9.346, -8.027], [3.205, 3.786, -8.072], [-6.458, 9.367, -8.017], [-1.582, 8.368, -7.585], [1.596, 2.83, -7.473], [-3.216, 5.607, -7.537], [4.839, 2.82, -7.499], [-0.001, 5.619, -7.53], [-1.654, 2.852, -7.507], [-4.849, 8.382, -7.484], [-4.85, 8.395, -5.493], [-3.229, 5.604, -5.55], [-1.601, 8.39, -5.57], [-1.634, 2.827, -5.527], [-0.004, 5.619, -5.548], [-0.005, 0.004, -5.502], [1.608, 2.822, -5.494], [1.626, 0.937, -4.913], [-4.858, 6.524, -4.917], [-3.217, 9.34, -4.928], [-3.253, 3.746, -4.908], [-1.624, 6.542, -4.915], [3.24, 3.755, -4.909], [-0.013, 3.754, -4.907], [1.619, 0.935, -2.929], [-4.858, 6.545, -2.929], [-3.239, 9.35, -2.929], [-3.239, 3.74, -2.929], [-1.619, 6.545, -2.929], [3.239, 3.74, -2.929], [0.0, 3.74, -2.929], [-4.858, 8.415, -2.296], [-3.239, 5.61, -2.296], [-1.619, 8.415, -2.296], [-1.619, 2.805, -2.296], [0.0, 5.61, -2.296], [0.0, 0.0, -2.296], [1.619, 2.805, -2.296], [-4.858, 8.415, -0.316], [-3.239, 5.61, -0.316], [-1.619, 8.415, -0.316], [-1.619, 2.805, -0.316], [0.0, 5.61, -0.316], [0.0, 0.0, -0.316], [1.619, 2.805, -0.316], [1.619, 0.935, 0.316], [-4.858, 6.545, 0.316], [-3.239, 9.35, 0.316], [-3.239, 3.74, 0.316], [-1.619, 6.545, 0.316], [3.239, 3.74, 0.316], [0.0, 3.74, 0.316], [1.619, 0.935, 2.296], [-4.858, 6.545, 2.296], [-3.239, 9.35, 2.296], [-3.239, 3.74, 2.296], [-1.619, 6.545, 2.296], [3.239, 3.74, 2.296], [0.0, 3.74, 2.296], [-4.858, 8.415, 2.929], [-3.239, 5.61, 2.929], [-1.619, 8.415, 2.929], [-1.619, 2.805, 2.929], [0.0, 5.61, 2.929], [0.0, 0.0, 2.929], [1.619, 2.805, 2.929], [-4.893, 8.437, 4.94], [-3.266, 5.637, 4.896], [-1.618, 8.434, 4.88], [-1.627, 2.811, 4.886], [-0.012, 5.614, 4.899], [0.017, 0.039, 4.926], [1.615, 2.793, 4.932], [1.609, 0.958, 5.636], [-4.876, 6.547, 5.546], [-3.232, 9.366, 5.47], [-3.244, 3.753, 5.511], [-1.633, 6.56, 5.5], [3.229, 3.769, 5.538], [-0.024, 3.749, 5.537], [-1.689, 6.628, 7.45], [-3.251, 3.803, 7.453], [-3.191, 9.338, 7.432], [-0.05, 3.774, 7.499], [3.232, 3.765, 7.509], [-4.91, 6.544, 7.543], [-6.463, 9.36, 7.711], [-4.747, 8.393, 8.045], [-0.038, 5.673, 8.045], [-3.335, 11.163, 8.113], [-3.233, 5.636, 8.123], [1.576, 2.958, 8.131], [-1.633, 8.407, 8.264], [-1.672, 2.856, 8.262], [-6.439, 9.316, 9.893], [-0.091, 5.986, 9.907], [-3.03, 10.946, 10.074], [-3.342, 5.992, 10.076], [-4.72, 8.53, 10.093], [1.616, 2.746, 10.092], [-1.989, 3.05, 10.111], [-1.606, 8.434, 10.329], [-4.978, 6.749, 10.675], [-3.557, 4.221, 10.784], [1.053, 4.466, 10.816], [-1.632, 6.484, 10.897], [-3.214, 9.3, 11.09], [3.451, 3.243, 11.067], [-1.464, 3.444, 12.286], [0.846, 4.829, 12.372], [1.121, 1.656, 12.534], [3.457, 3.205, 12.63], [-3.624, 4.292, 12.976], [-1.21, 5.666, 13.017], [-3.481, 6.742, 13.214], [-0.978, 8.153, 13.228], [-3.196, 9.147, 13.509], [-5.682, 7.827, 13.648], [2.537, 4.801, 14.059], [0.112, 3.371, 14.075], [0.1, 0.599, 14.378], [2.538, 2.0, 14.385], [-2.118, 7.255, 15.103], [-4.53, 5.827, 15.113], [0.297, 5.872, 15.246], [-2.129, 4.474, 15.255], [-1.991, 9.833, 15.874], [-4.409, 8.434, 15.877], [3.898, 2.45, 16.284], [1.446, 1.078, 16.294], [-0.871, 2.292, 16.466], [1.564, 3.695, 16.467], [-0.406, 7.089, 17.16], [-2.829, 5.692, 17.166], [-2.915, 3.031, 17.239], [-0.482, 4.43, 17.238], [-2.456, 7.845, 17.929], [-4.89, 6.444, 17.907], [-7.208, 7.666, 18.168], [-4.785, 9.065, 18.168], [3.494, 3.148, 18.476], [1.064, 1.747, 18.489], [-3.646, 4.297, 19.112], [-1.213, 5.696, 19.102], [-1.226, 2.912, 19.319], [1.198, 4.312, 19.319], [-3.436, 9.541, 20.012], [-5.864, 8.137, 20.014], [-1.012, 8.16, 20.232], [-3.45, 6.751, 20.228], [-0.051, 0.874, 20.84], [2.378, 2.274, 20.845], [2.549, 4.785, 21.14], [0.111, 3.398, 21.156], [-2.217, 4.618, 21.437], [0.222, 6.027, 21.437], [-1.74, 9.403, 22.104], [-4.169, 8.006, 22.097], [-4.231, 5.31, 22.341], [-1.827, 6.756, 22.191], [-3.79, 10.152, 22.855], [-6.213, 8.736, 22.854], [-0.473, 1.587, 23.004], [1.974, 2.998, 23.009], [2.171, 5.439, 23.392], [-0.253, 4.031, 23.46]]}}, {"contact_face": "(001)", "contact_strains_percent": [2.5, -4.8], "area_angstrom2": 63.6, "formula": "O63P22Re36Zn63", "electron_barrier_eV": -0.37, "hole_barrier_eV": 2.87, "interface_energy_J_per_m2": 1.75, "rough_electron_barrier_at_the_opposite_face_eV": 0.33, "k_mesh": [6, 2, 1], "largest_force_eV_per_angstrom": 0.146, "relaxation_settled": true, "thickest_mixed_layer_angstrom": 0.0, "contact_atoms": 58, "contact_atoms_over_3.6_angstrom_from_the_semiconductors": 40, "structure_from_the_learned_potential": {"lattice_angstrom": [[4.858, 2.805, 0.0], [-8.097, 8.415, 0.0], [-4.432, 2.743, 36.76]], "species": ["P", "P", "P", "P", "Re", "Re", "Re", "Re", "Re", "Re", "Re", "Re", "P", "P", "P", "P", "P", "Zn", "Zn", "Zn", "Zn", "Zn", "Zn", "Zn", "O", "O", "O", "O", "O", "O", "O", "Zn", "Zn", "Zn", "Zn", "Zn", "Zn", "Zn", "O", "O", "O", "O", "O", "O", "O", "Zn", "Zn", "Zn", "Zn", "Zn", "Zn", "Zn", "O", "O", "O", "O", "O", "O", "O", "Zn", "Zn", "Zn", "Zn", "Zn", "Zn", "Zn", "O", "O", "O", "O", "O", "O", "O", "Zn", "Zn", "Zn", "Zn", "Zn", "Zn", "Zn", "O", "O", "O", "O", "O", "O", "O", "Zn", "Zn", "Zn", "Zn", "Zn", "Zn", "Zn", "O", "O", "O", "O", "O", "O", "O", "Zn", "Zn", "Zn", "Zn", "Zn", "Zn", "Zn", "O", "O", "O", "O", "O", "O", "O", "Zn", "Zn", "Zn", "Zn", "Zn", "Zn", "Zn", "O", "O", "O", "O", "O", "O", "O", "Zn", "Zn", "Zn", "Zn", "Zn", "Zn", "Zn", "O", "O", "O", "O", "O", "O", "O", "P", "Re", "Re", "Re", "Re", "P", "P", "P", "P", "Re", "Re", "Re", "Re", "Re", "Re", "Re", "Re", "P", "P", "P", "P", "Re", "Re", "Re", "Re", "Re", "Re", "Re", "Re", "P", "P", "P", "P", "Re", "Re", "Re", "Re", "Re", "Re", "Re", "Re"], "cartesian_positions_angstrom": [[-3.104, 5.613, -16.095], [-0.241, 0.655, -16.066], [-0.738, 7.118, -15.715], [1.989, 2.402, -15.138], [-3.578, 3.698, -14.78], [-1.204, 5.063, -14.778], [-3.942, 9.952, -14.728], [-6.441, 8.509, -14.724], [-4.981, 6.187, -14.204], [-2.652, 7.537, -14.186], [2.557, 4.28, -13.905], [0.086, 2.845, -13.899], [-2.968, 5.384, -13.076], [-4.668, 8.325, -13.072], [0.495, 4.997, -12.979], [-2.057, 9.451, -13.037], [-0.24, 0.656, -12.978], [0.024, 5.614, -10.748], [-0.011, 0.02, -10.717], [-3.173, 5.578, -10.748], [-4.836, 8.445, -10.72], [-1.622, 2.75, -10.943], [-1.627, 8.514, -10.667], [1.564, 2.821, -10.715], [-1.568, 6.617, -10.158], [-4.796, 6.545, -10.12], [-6.466, 9.372, -10.11], [-3.181, 3.702, -10.124], [-3.255, 9.399, -10.02], [-0.072, 3.7, -10.123], [3.173, 3.744, -10.114], [-1.601, 6.56, -8.138], [-4.835, 6.545, -8.113], [-3.216, 3.728, -8.138], [-6.479, 9.359, -8.102], [-3.245, 9.368, -8.04], [-0.025, 3.731, -8.126], [3.22, 3.756, -8.118], [-1.604, 8.423, -7.519], [1.606, 2.815, -7.518], [-1.621, 2.803, -7.489], [-3.212, 5.608, -7.54], [-4.869, 8.411, -7.503], [0.008, 5.611, -7.543], [-3.25, 11.25, -7.505], [-4.861, 8.413, -5.508], [-3.23, 5.608, -5.538], [-1.611, 8.412, -5.518], [-1.622, 2.808, -5.507], [0.002, 5.612, -5.542], [-0.004, 0.011, -5.511], [1.614, 2.811, -5.525], [1.62, 0.942, -4.913], [-4.848, 6.542, -4.917], [-3.234, 9.353, -4.92], [-3.245, 3.745, -4.916], [-1.616, 6.543, -4.92], [3.233, 3.742, -4.91], [-0.001, 3.749, -4.914], [1.619, 0.935, -2.929], [-4.858, 6.545, -2.929], [-3.239, 9.35, -2.929], [-3.239, 3.74, -2.929], [-1.619, 6.545, -2.929], [3.239, 3.74, -2.929], [0.0, 3.74, -2.929], [-4.858, 8.415, -2.296], [-3.239, 5.61, -2.296], [-1.619, 8.415, -2.296], [-1.619, 2.805, -2.296], [0.0, 5.61, -2.296], [0.0, 0.0, -2.296], [1.619, 2.805, -2.296], [-4.858, 8.415, -0.316], [-3.239, 5.61, -0.316], [-1.619, 8.415, -0.316], [-1.619, 2.805, -0.316], [0.0, 5.61, -0.316], [0.0, 0.0, -0.316], [1.619, 2.805, -0.316], [1.619, 0.935, 0.316], [-4.858, 6.545, 0.316], [-3.239, 9.35, 0.316], [-3.239, 3.74, 0.316], [-1.619, 6.545, 0.316], [3.239, 3.74, 0.316], [0.0, 3.74, 0.316], [1.619, 0.935, 2.296], [-4.858, 6.545, 2.296], [-3.239, 9.35, 2.296], [-3.239, 3.74, 2.296], [-1.619, 6.545, 2.296], [3.239, 3.74, 2.296], [0.0, 3.74, 2.296], [-4.858, 8.415, 2.929], [-3.239, 5.61, 2.929], [-1.619, 8.415, 2.929], [-1.619, 2.805, 2.929], [0.0, 5.61, 2.929], [0.0, 0.0, 2.929], [1.619, 2.805, 2.929], [-4.856, 8.42, 4.881], [-3.233, 5.599, 4.899], [-1.634, 8.412, 4.889], [-1.614, 2.805, 4.888], [0.006, 5.594, 4.885], [-0.008, -0.009, 4.897], [1.614, 2.81, 4.905], [1.619, 0.927, 5.536], [-4.864, 6.547, 5.515], [-3.246, 9.344, 5.577], [-3.24, 3.726, 5.546], [-1.605, 6.542, 5.533], [3.241, 3.747, 5.554], [-0.008, 3.739, 5.577], [-4.874, 6.557, 7.454], [-6.46, 9.322, 7.482], [-1.54, 6.525, 7.482], [-3.251, 3.686, 7.499], [3.234, 3.8, 7.511], [-3.267, 9.32, 7.538], [-0.043, 3.741, 7.544], [-3.222, 5.616, 8.009], [1.626, 2.789, 8.076], [-3.248, 11.212, 8.148], [-1.614, 8.404, 8.152], [-4.877, 8.38, 8.242], [-1.649, 2.831, 8.27], [0.02, 5.594, 8.27], [-3.189, 5.616, 9.901], [1.608, 2.843, 9.999], [-0.028, 0.186, 10.054], [-1.462, 8.331, 10.077], [-4.966, 8.24, 10.203], [0.117, 5.477, 10.29], [-1.694, 2.991, 10.301], [3.165, 3.841, 10.667], [-3.188, 9.211, 10.7], [-1.592, 6.469, 10.696], [1.622, 0.96, 10.77], [0.054, 3.615, 10.82], [-4.758, 6.389, 10.817], [-3.362, 3.941, 10.913], [-3.489, 9.777, 12.225], [-4.051, 5.118, 12.616], [3.492, 3.273, 12.637], [1.133, 1.769, 12.65], [-1.647, 6.568, 12.694], [-1.166, 8.618, 13.722], [-3.662, 7.174, 13.715], [-0.834, 2.449, 13.732], [1.518, 3.804, 13.752], [-4.885, 9.333, 14.073], [-7.279, 7.968, 14.068], [0.355, 5.888, 14.202], [-2.06, 4.5, 14.203], [3.462, 3.338, 15.371], [1.014, 1.97, 15.406], [-4.251, 5.468, 15.442], [-1.82, 6.875, 15.465], [-5.423, 7.514, 15.83], [2.269, 5.395, 15.846], [-2.998, 8.905, 15.859], [-0.164, 4.0, 15.876], [-7.378, 8.089, 16.919], [-2.126, 4.586, 16.974], [-4.961, 9.505, 16.931], [0.304, 6.002, 16.966], [-0.692, 2.112, 17.644], [-3.541, 7.04, 17.68], [1.705, 3.575, 17.672], [-1.097, 8.429, 17.749], [1.268, 1.559, 18.761], [-1.629, 6.443, 18.868], [3.669, 2.937, 18.756], [-3.974, 5.088, 18.881], [-5.653, 7.924, 19.189], [-0.408, 4.412, 19.163], [-3.24, 9.313, 19.189], [-2.822, 3.018, 19.163], [-0.64, 2.033, 20.459], [-3.472, 6.93, 20.514], [1.788, 3.433, 20.429], [-1.04, 8.328, 20.6]]}, "structure_relaxed_in_r2scan": {"lattice_angstrom": [[4.858, 2.805, 0.0], [-8.097, 8.415, 0.0], [-4.427, 2.686, 36.718]], "species": ["P", "P", "P", "P", "Re", "Re", "Re", "Re", "Re", "Re", "Re", "Re", "P", "P", "P", "P", "P", "Zn", "Zn", "Zn", "Zn", "Zn", "Zn", "Zn", "O", "O", "O", "O", "O", "O", "O", "Zn", "Zn", "Zn", "Zn", "Zn", "Zn", "Zn", "O", "O", "O", "O", "O", "O", "O", "Zn", "Zn", "Zn", "Zn", "Zn", "Zn", "Zn", "O", "O", "O", "O", "O", "O", "O", "Zn", "Zn", "Zn", "Zn", "Zn", "Zn", "Zn", "O", "O", "O", "O", "O", "O", "O", "Zn", "Zn", "Zn", "Zn", "Zn", "Zn", "Zn", "O", "O", "O", "O", "O", "O", "O", "Zn", "Zn", "Zn", "Zn", "Zn", "Zn", "Zn", "O", "O", "O", "O", "O", "O", "O", "Zn", "Zn", "Zn", "Zn", "Zn", "Zn", "Zn", "O", "O", "O", "O", "O", "O", "O", "Zn", "Zn", "Zn", "Zn", "Zn", "Zn", "Zn", "O", "O", "O", "O", "O", "O", "O", "Zn", "Zn", "Zn", "Zn", "Zn", "Zn", "Zn", "O", "O", "O", "O", "O", "O", "O", "P", "Re", "Re", "Re", "Re", "P", "P", "P", "P", "Re", "Re", "Re", "Re", "Re", "Re", "Re", "Re", "P", "P", "P", "P", "Re", "Re", "Re", "Re", "Re", "Re", "Re", "Re", "P", "P", "P", "P", "Re", "Re", "Re", "Re", "Re", "Re", "Re", "Re"], "cartesian_positions_angstrom": [[-3.086, 5.637, -16.026], [-0.226, 0.671, -15.975], [-0.694, 7.09, -15.798], [2.021, 2.395, -15.062], [-3.57, 3.691, -14.771], [-1.158, 5.077, -14.764], [-3.895, 9.929, -14.707], [-6.411, 8.473, -14.703], [-4.948, 6.133, -14.216], [-2.594, 7.5, -14.203], [2.577, 4.275, -13.842], [0.136, 2.859, -13.829], [-2.937, 5.368, -13.05], [-4.618, 8.278, -13.054], [0.527, 5.006, -12.916], [-2.021, 9.43, -13.026], [-0.194, 0.648, -12.947], [0.0, 5.609, -10.718], [-0.029, 0.017, -10.696], [-3.191, 5.581, -10.724], [-4.861, 8.458, -10.738], [-1.637, 2.74, -10.876], [-1.641, 8.535, -10.681], [1.535, 2.825, -11.054], [-1.585, 6.634, -10.147], [-4.808, 6.548, -10.104], [-6.485, 9.41, -10.15], [-3.202, 3.705, -10.098], [-3.27, 9.395, -10.011], [-0.068, 3.687, -10.144], [3.121, 3.709, -10.157], [-1.609, 6.563, -8.145], [-4.849, 6.555, -8.12], [-3.222, 3.724, -8.128], [-6.489, 9.388, -8.174], [-3.258, 9.372, -8.05], [-0.014, 3.71, -8.179], [3.19, 3.743, -8.186], [-1.616, 8.424, -7.499], [1.602, 2.816, -7.496], [-1.619, 2.789, -7.499], [-3.223, 5.611, -7.523], [-4.891, 8.422, -7.498], [-0.005, 5.596, -7.537], [-3.258, 11.265, -7.521], [-4.872, 8.421, -5.523], [-3.233, 5.608, -5.54], [-1.617, 8.416, -5.52], [-1.62, 2.801, -5.532], [-0.001, 5.604, -5.554], [-0.009, 0.02, -5.545], [1.612, 2.811, -5.532], [1.61, 0.94, -4.898], [-4.851, 6.546, -4.904], [-3.242, 9.36, -4.911], [-3.246, 3.74, -4.909], [-1.616, 6.544, -4.906], [3.231, 3.74, -4.896], [-0.008, 3.745, -4.9], [1.619, 0.935, -2.929], [-4.858, 6.545, -2.929], [-3.239, 9.35, -2.929], [-3.239, 3.74, -2.929], [-1.619, 6.545, -2.929], [3.239, 3.74, -2.929], [0.0, 3.74, -2.929], [-4.858, 8.415, -2.296], [-3.239, 5.61, -2.296], [-1.619, 8.415, -2.296], [-1.619, 2.805, -2.296], [0.0, 5.61, -2.296], [0.0, 0.0, -2.296], [1.619, 2.805, -2.296], [-4.858, 8.415, -0.316], [-3.239, 5.61, -0.316], [-1.619, 8.415, -0.316], [-1.619, 2.805, -0.316], [0.0, 5.61, -0.316], [0.0, 0.0, -0.316], [1.619, 2.805, -0.316], [1.619, 0.935, 0.316], [-4.858, 6.545, 0.316], [-3.239, 9.35, 0.316], [-3.239, 3.74, 0.316], [-1.619, 6.545, 0.316], [3.239, 3.74, 0.316], [0.0, 3.74, 0.316], [1.619, 0.935, 2.296], [-4.858, 6.545, 2.296], [-3.239, 9.35, 2.296], [-3.239, 3.74, 2.296], [-1.619, 6.545, 2.296], [3.239, 3.74, 2.296], [0.0, 3.74, 2.296], [-4.858, 8.415, 2.929], [-3.239, 5.61, 2.929], [-1.619, 8.415, 2.929], [-1.619, 2.805, 2.929], [0.0, 5.61, 2.929], [0.0, 0.0, 2.929], [1.619, 2.805, 2.929], [-4.855, 8.426, 4.892], [-3.235, 5.607, 4.907], [-1.636, 8.421, 4.9], [-1.612, 2.807, 4.895], [0.006, 5.597, 4.889], [-0.006, -0.009, 4.905], [1.617, 2.808, 4.922], [1.618, 0.922, 5.541], [-4.866, 6.552, 5.511], [-3.249, 9.348, 5.586], [-3.239, 3.73, 5.527], [-1.605, 6.548, 5.519], [3.247, 3.747, 5.548], [-0.007, 3.742, 5.56], [-4.874, 6.569, 7.464], [-6.471, 9.314, 7.506], [-1.54, 6.533, 7.479], [-3.248, 3.701, 7.492], [3.243, 3.812, 7.52], [-3.276, 9.333, 7.567], [-0.042, 3.755, 7.545], [-3.222, 5.625, 7.99], [1.627, 2.794, 8.028], [-3.258, 11.216, 8.195], [-1.616, 8.407, 8.136], [-4.882, 8.385, 8.246], [-1.648, 2.848, 8.24], [0.025, 5.609, 8.243], [-3.184, 5.635, 9.895], [1.62, 2.875, 9.958], [-0.076, 0.246, 10.115], [-1.455, 8.319, 10.07], [-4.986, 8.248, 10.238], [0.151, 5.491, 10.289], [-1.704, 3.044, 10.311], [3.11, 3.922, 10.647], [-3.175, 9.095, 10.762], [-1.574, 6.452, 10.68], [1.619, 1.008, 10.721], [0.055, 3.634, 10.762], [-4.765, 6.395, 10.781], [-3.368, 3.97, 10.908], [-3.485, 9.787, 12.21], [-4.083, 5.169, 12.643], [3.5, 3.269, 12.645], [1.117, 1.788, 12.629], [-1.672, 6.6, 12.688], [-1.185, 8.62, 13.723], [-3.66, 7.194, 13.72], [-0.825, 2.449, 13.704], [1.51, 3.798, 13.708], [-4.876, 9.324, 14.07], [-7.268, 7.951, 14.069], [0.347, 5.902, 14.191], [-2.069, 4.51, 14.197], [3.46, 3.334, 15.344], [1.023, 1.953, 15.368], [-4.248, 5.464, 15.441], [-1.814, 6.858, 15.456], [-5.411, 7.492, 15.806], [2.271, 5.397, 15.778], [-2.993, 8.904, 15.757], [-0.162, 3.995, 15.808], [-7.368, 8.062, 16.897], [-2.102, 4.544, 16.969], [-4.937, 9.479, 16.908], [0.334, 5.958, 16.953], [-0.685, 2.105, 17.623], [-3.525, 7.012, 17.688], [1.703, 3.56, 17.654], [-1.073, 8.394, 17.733], [1.288, 1.516, 18.711], [-1.598, 6.406, 18.853], [3.686, 2.907, 18.711], [-3.954, 5.042, 18.862], [-5.633, 7.874, 19.19], [-0.377, 4.37, 19.154], [-3.206, 9.272, 19.179], [-2.808, 2.964, 19.155], [-0.611, 1.964, 20.425], [-3.428, 6.847, 20.51], [1.817, 3.371, 20.398], [-1.006, 8.27, 20.592]]}}], "notes_on_the_results": {"notes": ["at electron barriers under 0.37 eV the Fermi level is inside r²SCAN's own conduction band, whose electrons may hold the barrier up", "the search could add or remove atoms at the chemical potentials given, as if from a reservoir, and the interface energy includes what that gained; had the two crystals been their only source, with pure elements left over, the same cells would give 1.98 J/m², or less if those elements reacted in turn"]}, "run_times": ["structure search with the learned potential PET-MAD, 3 runs (179 to 204 atoms): 659 to 1,013 s each on 16 vCPUs (AMD EPYC).", "r²SCAN relaxation in our DFT code, 2 runs (184 to 204 atoms): 645 to 1,977 s each on 16 vCPUs (Intel Xeon).", "r²SCAN single point in our DFT code (204 atoms): 1,544 s on 16 vCPUs (Intel Xeon).", "r²SCAN single point in our DFT code (184 atoms): 484 s on 16 vCPUs (Intel Xeon)."]}